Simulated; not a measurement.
{"formula": "Ca7RhN6", "space_group": "Ibam", "property": "band gap", "method": {"name": "HSE06, without phonons or spin–orbit coupling", "program": "dft", "known_error": "In our one test on a magnet of a 4d or 5d metal HSE06's gap was about 2 eV wider than the measured one, and in 44 magnetic insulators of 3d metals it missed by 0.7 eV on average."}, "notes": ["Whether the gap is direct is judged in the zone of the magnetic cell, which is twice as large as the crystal's primitive cell and folds its bands.", "The remaining notes are on the crystal's structure and ground state.", "r²SCAN can choose the wrong magnetic order, or give one to a crystal that really has none."], "caution": "Some of these results are doubtful; see the notes after them.", "structure": {"cell": {"a": 6.352, "b": 11.639, "c": 12.138}, "sites": [["Ca", "4a", 0, 0, 0.25], ["Ca", "8j", 0.2215, 0.0485, 0], ["Ca", "16k", 0.127, 0.2819, 0.1312], ["Rh", "4b", 0.5, 0, 0.25], ["N", "8j", 0.1108, 0.8504, 0], ["N", "16k", 0.2027, 0.3832, 0.3064]], "relaxed_in": "r²SCAN", "starting_structure": "a calculated one from the Materials Project"}, "values": {"band_gap_eV": 1.29, "gap_type": "indirect, but nearly direct", "least_direct_gap_eV": 1.31}, "ground_state": {"method": "r²SCAN", "program": "dft", "energy_above_hull_meV_per_atom": 88, "band_gap_eV": 0.41, "magnetic_order": "antiferromagnetic"}, "notes_on_the_results": {"notes": ["HSE06 can hold up moments and open a false gap in a compound of a 4d or 5d metal that is really a metal, as many ruthenates and molybdates are.", "The remaining notes are on the crystal's structure and ground state.", "The ground state leaves out spin–orbit coupling, which is strong on Rh, and can change or remove the moments, and with them the order and any gap."]}, "run_times": {"this_property": ["HSE06 single point with band energies (56 atoms, 9 k-points, bands at 8 k-points, spin-polarised): 1.7 min on 32 vCPUs (AMD EPYC)."]}}